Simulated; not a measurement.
{"formula": "BaMnNiAs2", "space_group": "I-4m2", "property": "magnetic moments under pressure", "method": {"name": "r²SCAN, from cells of slightly less and more volume with the shape and atoms relaxed, at 0 K", "program": "dft", "known_error": "In our tests of r²SCAN on three strongly magnetic metals, the net moment's fall with pressure was within 12% of the measured one in two of them, but three times too small in YFe₂, and in 29 crystals whose d ln m/d ln V was 1 or more, another meta-GGA found no magnetic order in half, and typically differed by a factor of two in the rest."}, "notes": ["The remaining notes are on the crystal's structure and ground state.", "r²SCAN can give a metal moments that are too large, or that the real one lacks, and can choose the wrong order."], "values": {"log_moment_slope_with_log_volume": 0.79, "hydrostatic_bulk_modulus_GPa": 57.9}, "structure": {"cell": {"a": 4.074, "c": 12.901}, "sites": [["Ba", "2a", 0, 0, 0], ["Mn", "2c", 0, 0.5, 0.25], ["Ni", "2d", 0, 0.5, 0.75], ["As", "4e", 0, 0, 0.353]], "relaxed_in": "r²SCAN", "starting_structure": "a calculated one from the Open Quantum Materials Database"}, "ground_state": {"method": "r²SCAN", "program": "dft", "energy_above_hull_meV_per_atom": 52, "magnetic_order": "ferrimagnetic"}, "notes_on_the_results": {"notes": ["With 2% less and more volume (steps of 0.02 in ln V), and the shape and atoms relaxed, in the same magnetic order, the pressure changes by +1.21 and −1.11 GPa, which is a bulk modulus of 57.9 GPa. Each 1% of volume changes a by 0.33% and c by 0.34%.", "The integral of the spin density's size, which is 0.98 μB per atom, changes by −1.59% when squeezed and by +1.56% when stretched, so d ln m/d ln V is 0.79. The net moment changes by +0.001 and −0.001 μB per formula unit."]}, "run_times": {"this_property": ["r²SCAN relaxation in a fixed cell, 5 runs (5 atoms, 800 k-points, spin-polarised): from 14 s (1 step) to 20 s (3 steps) on 16 vCPUs (AMD EPYC), summing to 79 s."]}}